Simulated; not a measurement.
{"formula": "MnNiIr2", "space_group": "P4/mmm", "property": "Bader charges", "method": {"name": "r²SCAN, with Bader's analysis of the density", "program": "our DFT code", "known_error": "In our tests on over 100 crystals, our DFT code's and VASP's mean charges of an element differed by 0.01 e in the median, and by about 0.3 e at most, in perchlorates, where our DFT code's match a calculation with all the electrons."}, "notes": ["A Bader charge is not an oxidation state: in a salt it's usually smaller, and in an alloy it also counts how the atoms share the space.", "Our own script averages the atoms' charges, and gives any maximum of the density on a bond between two like atoms of a non-metal or metalloid to those atoms.", "Electrons between the atoms, as in an electride, count as an atom's unless the density has a maximum there.", "The values leave out spin–orbit coupling.", "The remaining notes are on the crystal's structure and ground state.", "r²SCAN can give a metal moments that are too large, or that the real one lacks, and can choose the wrong order."], "values": {"mean_charges_e": {"Mn": 0.95, "Ni": 0.18, "Ir": -0.56}, "mean_basin_volumes_Å3": {"Mn": 9.1, "Ni": 10.1, "Ir": 16.3}}, "structure": {"cell": {"a": 3.799, "c": 3.589}, "sites": [["Mn", "1a", 0, 0, 0], ["Ni", "1c", 0.5, 0.5, 0], ["Ir", "2e", 0, 0.5, 0.5]], "relaxed_in": "r²SCAN", "starting_structure": "a calculated one from the Alexandria database"}, "ground_state": {"method": "r²SCAN", "program": "our DFT code", "energy_above_hull_meV_per_atom": 40, "magnetic_order": "ferromagnetic"}, "run_times": {"this_property": ["Our DFT code, r²SCAN single point with Bader charges (4 atoms, 5,120 k-points, spin-polarised): 1.9 min on 4 vCPUs (AMD EPYC)."]}}